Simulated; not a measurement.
{"formula": "CrWN2", "space_group": "Amm2", "property": "surface energy and work function", "of": {"face": "(1 0 0)", "terminations": ["half a plane of N, with W at 1.28 Å beneath it as cut", "half a plane of N, with Cr at 1.52 Å beneath it as cut"]}, "method": {"name": "r²SCAN on a slab", "program": "dft", "known_error": "In our r²SCAN tests on four faces of Fe and Ni, work functions were 0.25 to 1.0 eV too low, and Fe's mean surface energy matched measurement; other magnets' are untested."}, "notes": ["The slab was started in the crystal's magnetic order, and no other was tried at the face.", "The surface stress is rough: in our test on one face of a metal, it went from 0.8 to 1.9 N/m with the mesh and the thickness.", "The moments are sizes, for each element's outermost atoms, however deep those lie. Each is within a sphere whose radius is about 0.4 of its atom's shortest bond, so a change in that bond at the face changes the value by that alone.", "The cut leaves half of one plane on each side, and a face that ends in a whole plane can have very different values.", "The cut breaks 20.6 W–N (2.11 Å), 13.7 Cr–N (2.09 Å) and 13.7 Cr–W (2.89 Å) bonds per nm², for the two new faces together.", "The slab's two sides differ, so its energy and stress are their means, and any pair of numbers is in the order of the terminations.", "The slab is bare and stoichiometric. A learned potential (PET-OMat) chose its cut and starting positions, from which r²SCAN relaxed it, with its middle held. A reconstruction may have been missed, and no other thickness was tried.", "The values leave out spin–orbit coupling.", "The remaining notes are on the crystal's structure and ground state.", "r²SCAN can give a metal moments that are too large, or that the real one lacks, and can choose the wrong order."], "caution": "Some of these results are doubtful; see the notes after them.", "structure": {"cell": {"a": 5.594, "b": 2.855, "c": 5.096}, "sites": [["Cr", "2a", 0, 0, 0], ["W", "2b", 0.5, 0, 0.1444], ["N", "4c", 0.2707, 0, 0.4738]], "relaxed_in": "r²SCAN", "starting_structure": "a calculated one from the Materials Project", "slab": {"atoms": 16, "thickness_A": 11.2, "surface_cell": {"a": 2.86, "b": 5.1, "gamma": 90.0}}}, "values": {"mean_surface_energy_J_per_m2": 2.74, "work_function_eV": [6.14, 5.83], "mean_tensile_surface_stress_averaged_over_directions_N_per_m": 3.4, "outer_atoms_move_out_from_slab_middle_A": [{"N": -0.16}, {"N": -0.72}], "moment_within_spheres_of_topmost_atoms_μB": [{"Cr": 2.76}, {"Cr": {"least": 1.92, "greatest": 2.65}}], "their_moment_within_spheres_in_the_crystal_μB": [{"Cr": 2.84}, {"Cr": 2.84}]}, "ground_state": {"method": "r²SCAN", "program": "dft", "energy_above_hull_meV_per_atom": 46, "magnetic_order": "antiferromagnetic"}, "notes_on_the_results": {"notes": ["Relaxing forms new Cr–N bonds of 2.01 Å in place of severed ones.", "It moves N atoms by up to 1.8 Å, so the values are of a face that has rearranged, and may no longer end as it was cut.", "The remaining notes are on the crystal's structure and ground state.", "The crystal's relaxation began in space group R3m with 4 atoms in the primitive cell, and didn't keep that symmetry.", "The ground state's bands, in r²SCAN, touch or overlap only slightly, and that functional can close a real gap."]}, "run_times": {"this_property": ["The learned potential PET-OMat, first guess at the structure, which DFT may not use (8 atoms): 11 s on 4 vCPUs (Intel Xeon).", "The learned potential PET-OMat, screening and relaxations of candidate slabs, 3 runs (at most 96 atoms): from 41 s (1 face) to 3.0 min (12 faces) on 16 vCPUs, summing to 5.3 min.", "r²SCAN relaxation in a fixed cell, 3 runs (spin-polarised, cell with vacuum): from 2.0 min (16 atoms, 104 k-points, 15 steps) to 11 min (40 atoms, 49 k-points, 17 steps) on 16 vCPUs, summing to 17 min.", "r²SCAN single point, 6 runs (spin-polarised): from 20 s (8 atoms, 2,508 k-points) to 3.5 min (48 atoms, 100 k-points, cell with vacuum) on 16 vCPUs, summing to 7.9 min.", "Together these used 7.9 vCPU-hours.", "These runs were for 3 cuts of its faces together."]}}